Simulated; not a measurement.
{"formula": "Ga2Al4O9", "space_group": "P-3c1", "property": "elastic stiffness", "method": {"name": "r²SCAN, from the stresses under strains of about 1% with the atoms relaxed, at 0 K", "program": "dft", "known_error": "In our tests of r²SCAN on semiconductors and insulators without moments, the bulk modulus was typically 6% from the measured one (167 crystals), and the shear modulus 4%, mostly too high (57)."}, "notes": ["The constants are the independent ones, in Voigt's notation, with x along a and y in the plane of a and b.", "The first three moduli are a polycrystal's, as Hill's means of Reuss's and Voigt's bounds, and they give the sound speeds and the Debye temperature. The hydrostatic bulk modulus is a single crystal's, in the limit of zero pressure. The minimum conductivity is Cahill's estimate of what vibrations alone would carry in the same solid fully disordered, at high temperature, and isn't the crystal's.", "An elastically stable crystal can still have unstable vibrations.", "The remaining notes are on the crystal's structure and ground state.", "The gap in r²SCAN is typically 20 to 30% too narrow, by our tests."], "structure": {"cell": {"a": 4.834, "c": 13.153}, "sites": [["Ga", "4c", 0, 0, 0.1448], ["Al", "4d", "1/3", "2/3", 0.0181], ["Al", "4d", "1/3", "2/3", 0.3142], ["O", "6f", 0.3159, 0, 0.25], ["O", "12g", 0.0275, 0.3713, 0.918]], "relaxed_in": "r²SCAN", "starting_structure": "a calculated one from the Alexandria database"}, "values": {"bulk_modulus_GPa": 249, "shear_modulus_GPa": 140, "young_modulus_GPa": 354, "poisson_ratio": 0.26, "elastically_stable": true, "elastic_constants_GPa": {"C11": 467, "C12": 172, "C13": 127, "C33": 458, "C44": 123, "C14": 21.8}, "density_g_per_cm3": 4.88, "hydrostatic_bulk_modulus_GPa": 249, "bulk_modulus_bounds_GPa": [249, 250], "shear_modulus_bounds_GPa": [137, 143], "universal_anisotropy_index": 0.21, "bulk_over_shear_modulus": 1.78, "young_moduli_along_x_y_z_GPa": [381, 381, 407], "linear_compressibilities_along_x_y_z_per_TPa": [1.27, 1.27, 1.48], "longitudinal_sound_speed_km_per_s": 9.45, "transverse_sound_speed_km_per_s": 5.36, "mean_sound_speed_km_per_s": 5.96, "debye_temperature_K": 857, "minimum_lattice_thermal_conductivity_W_per_m_K": 2.6}, "ground_state": {"method": "r²SCAN", "program": "dft", "energy_above_hull_meV_per_atom": 14, "magnetic_order": "none"}, "run_times": {"this_property": ["r²SCAN relaxation in a fixed cell for the elastic constants, 4 runs (30 atoms, 72 k-points): from 29 s (5 steps) to 40 s (6 steps) on 16 vCPUs (AMD EPYC), summing to 2.3 min."]}}